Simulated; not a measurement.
{"formula": "Ni4Ge3Si", "space_group": "P2_1/m", "property": "dilute substitutional solute", "of": {"solute": "B", "on_the_site_of": "Si"}, "method": {"name": "r²SCAN supercell, relaxed in a fixed cell and corrected for its strain", "program": "dft", "known_error": "In pure non-magnetic metals, plain r²SCAN missed 22 measured heats of solution by 0.13 eV on average and up to 0.5, 32 changes of volume by 0.6 Å³ and up to 3.8, with transition metals' the worst, and 18 bindings with a vacancy by 0.07 eV and up to 0.2, and all three heats at saturation were 0.3 to 0.7 eV too high; no compound was checked."}, "notes": ["One atom of B took the place of one of Si in a supercell of 96 atoms that repeats every 10.6 Å, and the atoms were relaxed in the fixed cell.", "No site between the atoms was calculated, and B usually prefers one in a metal. Each relaxation kept its starting symmetry, so a lower form with less would have been missed. Zero-point motion and the entropy of vibrations are left out."], "values": {"replaces": "Si", "heat_of_solution_from_its_element_eV": 0.98, "chemical_potential_of_the_replaced_atom_for_that_heat_from_its_element_eV": -0.53, "heat_of_solution_at_saturation_eV": 1.0, "change_of_volume_Å3_per_solute_atom": -5.8}, "structure": {"cell": {"a": 5.28, "b": 3.406, "c": 11.514, "beta": 90.03}, "sites": [["Ni", "2e", 0.001, 0.25, 0.0984], ["Ni", "2e", 0.482, 0.25, 0.1567], ["Ni", "2e", 0.502, 0.25, 0.6577], ["Ni", "2e", 0.9933, 0.25, 0.5986], ["Ge", "2e", 0.3103, 0.25, 0.4579], ["Ge", "2e", 0.3122, 0.25, 0.9554], ["Ge", "2e", 0.8114, 0.25, 0.2903], ["Si", "2e", 0.8144, 0.25, 0.7921]], "relaxed_in": "r²SCAN", "starting_structure": "an ordered model of a disordered alloy, made by putting other elements into a structure from the Materials Project or the Crystallography Open Database and relaxing it with the learned potential PET-OMat"}, "ground_state": {"method": "r²SCAN", "program": "dft", "energy_above_hull_meV_per_atom": 21, "magnetic_order": "none"}, "notes_on_the_results": {"notes": ["Its heat of solution on Si is 0.98 eV, counted from α-rhombohedral B (space group R-3m). That is for the growth of the host that favours the solute most, with a chemical potential, counted from the element at 0 K, of −0.53 eV for Si, in equilibrium with solid NiGe from the Materials Project and solid Ni₂Si from the Materials Project. At saturation the heat on Si is 1.00 eV, with chemical potentials, counted from the elements at 0 K, of −0.02 eV for B and −0.53 eV for Si, in equilibrium with solid NiGe from the Materials Project, solid Ni₂Si from the Materials Project and solid GeB₃ (structure by analogy). That heat depends on how stable solid GeB₃ really is, for which only a predicted structure was used. The higher that is, the less dissolves there. The other elements' sites weren't calculated, and may be cheaper. The host lies 21 meV per atom above its competing phases, which set the chemical potentials. Its own atoms' are on average that much higher, and one element's may be several times that, which would shift the heats.", "Relaxing moves the nearest atoms: 6 Ni by between 0.28 Å inwards and 0.02 Å outwards. By the cell's stress and the host's bulk modulus, each atom of B would shrink the crystal by 5.8 Å³, or 45% of a mean atom's volume. No moment was put on the solute."]}, "run_times": {"this_property": ["Choice of a supercell: 3 s on 16 vCPUs (AMD EPYC).", "r²SCAN single point, 5 runs: from 22 s (16 atoms, 720 k-points) to 8.0 min (96 atoms, 120 k-points) on 16 vCPUs (AMD EPYC), summing to 15 min.", "r²SCAN relaxation in a fixed cell, 2 runs (96 atoms, 3×3×3 k-mesh): 4.4 min (5 steps) and 4.8 min (7 steps) on 16 vCPUs (AMD EPYC).", "Together these used 6.5 vCPU-hours.", "Its runs, timed or not, include those on the perfect crystal, but not any shared ones behind its elements' energies and its competing phases."]}}